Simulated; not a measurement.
{"series": "O between two crystals of W(001)", "what_changes": "its amount", "about": "These values are gathered from the members' own records, and the series may have further members that aren't given here. A pair of members is compared in the methods that have both. The methods disagree on it if two put it in opposite orders, each by more than any stated margin, and it's otherwise too close to tell if one is within that margin. Signs are counted likewise. A percentage is null where the mean size is within the margin. Agreement between methods doesn't show that they're right.", "quantities": [{"quantity": "the specific resistance at 300 K, in fΩ m²", "methods_and_checks": ["Landauer transmission at zero bias between perfect leads, by plane-wave DFT, with every method on one structure. The value is 1/G − (1/G₁ + 1/G₂)/2, where G₁ and G₂ are the ballistic conductances of the two leads alone. A join with foreign atoms is in the lowest form that was found with the conductors' faces free to rearrange, and not as a process would leave it. Leads of one conductor are aligned or twinned, so their clean join has no ordinary grain boundary and little or no resistance, whereas two conductors' has its own. Its values can differ twofold between nearly tied forms, or between repeats. This method missed its lab check. On sharp joins of 27 pairs of elemental metals, the main method differed from the resistances measured in cold, mostly sputtered multilayers by a factor of 1.8 on average, with 16 too high, and several off by over threefold. A magnet counted by a quarter of the sum of its two spins' resistances. Without the 4 pairs that mix most in those samples the mean factor was 1.6. Where two pairs' measurements differ by over 75%, it ordered them rightly 83% of the time. Through a layer of h-BN it was many orders of magnitude under the one measurement, whose transferred sheet may not have been in clean contact. We found no usable measurement for a conducting liner, a residue or a compound's join."], "members": [{"member": "about 3 O atoms per nm²", "note": "It has 3.3 per nm². From the bottom up, the repeat's layers of atoms around the O are 6 W / 6 W / 5 W + 2 O / 6 W / 6 W, with 1.6, 1.6, 1.6 and 1.6 Å between their mean heights. The plane there that the fewest bonds between the leads' atoms cross has 85% as many as in the lower crystal, counting a bond as fading from 2.83 to 3.16 Å. Other forms, in r²SCAN: 0.609 (0.00 J/m² higher) and 0.46 (0.03 J/m² higher).", "r²SCAN": 0.553, "PBEsol": 0.518, "LAK": 0.589, "PBEsol+SOC": 0.671}, {"member": "about 7.5 O atoms per nm²", "note": "It has 8.3 per nm². From the bottom up, the repeat's layers of atoms around the O are 6 W / 6 W / 4 W + 3 O / 5 W + 2 O / 6 W / 6 W, with 1.6, 1.5, 1.6, 1.5 and 1.6 Å between their mean heights. The plane there that the fewest bonds between the leads' atoms cross has 68% as many as in the lower crystal, counting a bond as fading from 2.83 to 3.16 Å.", "r²SCAN": 1.32, "PBEsol": 1.25, "LAK": 1.41, "PBEsol+SOC": 1.5}, {"member": "about 15 O atoms per nm²", "note": "It has 14.9 per nm². From the bottom up, the repeat's layers of atoms around the O are 6 W / 6 W / 9 O / 6 W / 6 W, with 1.6, 1.4, 1.4 and 1.6 Å between their mean heights. One plane there is crossed by no bond of under 3.16 Å between the leads' atoms.", "r²SCAN": 3.94, "PBEsol": 3.5, "LAK": 4.28, "PBEsol+SOC": 4.05}], "agreement": {"margin": 0.02, "all methods": {"on_each_member's_sign": {"agree": 3, "disagree": 0}, "on_each_pair's_order": {"agree": 3, "disagree": 0}}, "PBEsol against r²SCAN": {"on_each_member's_sign": {"agree": 3, "disagree": 0}, "on_each_pair's_order": {"agree": 3, "disagree": 0}, "mean_difference": -0.182, "mean_absolute_difference_as_percent_of_the_mean_size": 9.4, "mean_absolute_difference_in_changes_between_members_as_percent_of_their_mean_size": 12.0}, "LAK against r²SCAN": {"on_each_member's_sign": {"agree": 3, "disagree": 0}, "on_each_pair's_order": {"agree": 3, "disagree": 0}, "mean_difference": 0.155, "mean_absolute_difference_as_percent_of_the_mean_size": 8.0, "mean_absolute_difference_in_changes_between_members_as_percent_of_their_mean_size": 9.0}, "PBEsol+SOC against r²SCAN": {"on_each_member's_sign": {"agree": 3, "disagree": 0}, "on_each_pair's_order": {"agree": 3, "disagree": 0}, "mean_difference": 0.136, "mean_absolute_difference_as_percent_of_the_mean_size": 7.0, "mean_absolute_difference_in_changes_between_members_as_percent_of_their_mean_size": 2.1}}}, {"quantity": "the least work of separation that was found, with the foreign atoms free to take either face, in J/m²", "methods_and_checks": ["Plane-wave DFT, at 0 K, with the other methods as single points. A join with foreign atoms is in the lowest form that was found with the conductors' faces free to rearrange, and not as a process would leave it. Leads of one conductor are aligned or twinned, so their clean join has no ordinary grain boundary and little or no resistance, whereas two conductors' has its own. Its values can differ twofold between nearly tied forms, or between repeats. The work of separation is the least that was found for a cut at the join, with the foreign atoms free to take any place on either face, so a fast crack may need more. The leads' atoms only relax after each such move, though that can rebuild a face. None comes from or goes to the bulk on parting, so the faces keep any vacancies of the join. Works of adhesion missed our lab check, on 12 similar pairs, nearly all with Cu. Clean cells at 0 K differed from the measurements, most of which were made hot, by 99% of their size on average (10 too high)."], "members": [{"member": "about 3 O atoms per nm²", "note": "It has 3.3 per nm². From the bottom up, the repeat's layers of atoms around the O are 6 W / 6 W / 5 W + 2 O / 6 W / 6 W, with 1.6, 1.6, 1.6 and 1.6 Å between their mean heights. The plane there that the fewest bonds between the leads' atoms cross has 85% as many as in the lower crystal, counting a bond as fading from 2.83 to 3.16 Å.", "r²SCAN": 6.53, "PBEsol": 6.69, "RPBE": 5.52}, {"member": "about 7.5 O atoms per nm²", "note": "It has 8.3 per nm². From the bottom up, the repeat's layers of atoms around the O are 6 W / 6 W / 4 W + 3 O / 5 W + 2 O / 6 W / 6 W, with 1.6, 1.5, 1.6, 1.5 and 1.6 Å between their mean heights. The plane there that the fewest bonds between the leads' atoms cross has 68% as many as in the lower crystal, counting a bond as fading from 2.83 to 3.16 Å. On parting, 1 W of the leads moved by over 1 Å (up to 2.8), and the work includes whatever that rebuilding gains.", "r²SCAN": 4.22, "PBEsol": 4.41, "RPBE": 3.25}, {"member": "about 15 O atoms per nm²", "note": "It has 14.9 per nm². From the bottom up, the repeat's layers of atoms around the O are 6 W / 6 W / 9 O / 6 W / 6 W, with 1.6, 1.4, 1.4 and 1.6 Å between their mean heights. One plane there is crossed by no bond of under 3.16 Å between the leads' atoms.", "r²SCAN": 2.79, "PBEsol": 2.81, "RPBE": 1.57}], "agreement": {"margin": 0.05, "all methods": {"on_each_member's_sign": {"agree": 3, "disagree": 0}, "on_each_pair's_order": {"agree": 3, "disagree": 0}}, "PBEsol against r²SCAN": {"on_each_member's_sign": {"agree": 3, "disagree": 0}, "on_each_pair's_order": {"agree": 3, "disagree": 0}, "mean_difference": 0.123, "mean_absolute_difference_as_percent_of_the_mean_size": 2.7, "mean_absolute_difference_in_changes_between_members_as_percent_of_their_mean_size": 4.5}, "RPBE against r²SCAN": {"on_each_member's_sign": {"agree": 3, "disagree": 0}, "on_each_pair's_order": {"agree": 3, "disagree": 0}, "mean_difference": -1.07, "mean_absolute_difference_as_percent_of_the_mean_size": 23.6, "mean_absolute_difference_in_changes_between_members_as_percent_of_their_mean_size": 6.7}}}]}